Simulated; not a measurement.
{"formula": "MnPtGa", "space_group": "P6_3/mmc", "property": "Raman spectrum", "method": {"name": "harmonic modes at Γ, from force constants by displacements in r²SCAN", "program": "The DFT code, with our own scripts for the modes and their symmetries", "known_error": "In our tests on 8 metals, half of 23 measured Raman lines were met within 2.1%, but three were 13 to 15% off."}, "notes": ["The lines' areas aren't calculated.", "Scattering by magnons is left out.", "The k-points can move a metal's low modes far: in our tests a denser mesh raised one by half in one metal, and made a large imaginary one real in another.", "The values leave out spin–orbit coupling.", "The remaining notes are on the crystal's structure and ground state.", "r²SCAN can give a metal moments that are too large, or that the real one lacks, and can choose the wrong order.", "r²SCAN's large moments on Mn made several metals' volumes over 5% too large in our tests."], "caution": "Some of these results are doubtful; see the notes after them.", "structure": {"cell": {"a": 4.326, "c": 5.577}, "sites": [["Mn", "2a", 0, 0, 0], ["Pt", "2c", "1/3", "2/3", 0.25], ["Ga", "2d", "1/3", "2/3", 0.75]], "relaxed_in": "r²SCAN", "starting_structure": "a measured one from the Crystallography Open Database"}, "values": {"lines_allowed_by_symmetry": 2, "strongest_line_cm-1": null, "strongest_line_percent_of_area": null, "strongest_line_efficiency_1e-9_per_cm_per_sr": null, "total_efficiency_1e-9_per_cm_per_sr": null, "lines": [{"frequency_cm-1": 70, "symmetry": "E2g", "kinetic_energy_and_motion": "Pt 80%, Ga 20%"}, {"frequency_cm-1": 229, "symmetry": "E2g", "kinetic_energy_and_motion": "Ga 80%, Pt 20%"}], "optical_modes_by_where_symmetry_allows_them": {"Raman": "2E2g", "infrared": "2A2u + 2E1u", "neither Raman nor infrared": "2B1g + B2u + E2u"}}, "ground_state": {"method": "r²SCAN", "program": "dft", "energy_above_hull_meV_per_atom": 0, "magnetic_order": "ferromagnetic"}, "notes_on_the_results": {"notes": ["In r²SCAN the crystal has no gap, so any laser would be in resonance.", "A separate calculation of its harmonic spectrum, by frozen waves, found no imaginary mode at its own wavevectors."]}, "run_times": {"this_property": ["r²SCAN finite-difference Γ-point phonons with their ground state (6 atoms, 1,296 k-points, spin-polarised): 3.7 min on 16 vCPUs (AMD EPYC)."]}}